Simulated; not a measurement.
{"property": "formation energy and charge levels of a defect in a 2D semiconductor or insulator", "host": "monolayer HfSe₂ (1T)", "formula": "HfSe2", "defect": "the atoms of OH on a site of Se", "symbol": "OH_Se", "series": ["Groups on a site of Se, in monolayer HfSe₂, with what is put in changing", "Monolayers with OH on the site of an anion, with the host changing"], "method": "Plane-wave PAW DFT in our DFT code, on a free-standing monolayer that repeats only in its plane, with no symmetry and no vibrations. r²SCAN+rVV10 made 81 rough relaxations in a cell of 36 sites at one k-point, from different sites, remade bonds, random moves and net spins, and from the lowest neutral shapes among 120 relaxations in the learned potential PET-MAD and in another. r²SCAN+rVV10 relaxed the lowest few at each charge in the main cell of 108 sites at Γ, and HSE06, which has no dispersion here, relaxed the lowest few of those, and each charge's shape at the next. r²SCAN+rVV10 also tried HSE06's lowest. rev-vdW-DF2 relaxed only r²SCAN+rVV10's lowest, or failing that HSE06's. Each of these three functionals has its own lattice, which is held. Forces were brought under 0.025 eV/Å. The charges from −2 to +2 were tried. The screened hybrid is a single point on HSE06's structure. It is r²SCAN with a share of exact exchange that follows the sheet's calculated screening, from 8% at short range to 100% at long range. Spin–orbit coupling is only in the values that name it, which are single points with any moment along the normal. Each listed charge's lowest state in the main cell was tested by our DFT code's search for lower electronic states. A charged cell is corrected to a lone defect by our own form of the dielectric-slab correction (after Komsa and others, Phys. Rev. X 4, 031044), with r²SCAN+rVV10's static polarisabilities and the far atoms' potentials.", "lab_check_and_known_error": "This kind missed its lab check for levels, sites and ionisation energies, and passed it for the type of doping. The levels were measured by tunnelling in Mo and W dichalcogenides on substrates, while these sheets are free, and are themselves uncertain by 0.1 to 0.35 eV. With spin–orbit shifts added, HSE06's one-electron levels missed 21 measured depths by 0.30 eV on average (14% of the gap, against a mark of 10%), mostly by being shallower, and ordered 87% of clearly different pairs rightly. Its charge transition levels missed 12 by 0.29 eV (15%), the screened hybrid's by 0.27 (14%), and both ordered only 55% rightly. HSE06 had the measured type of doping in 24 of 26 cases, and the site, shape or spin in 10 of 14, some of them measured on thicker crystals, and two hosts' ionisation energies missed by 3% on average. Before doubtful measurements were set aside those were 25 of 29, 10 of 15 and, for three hosts, 6%. No formation energy was checked against a measurement. In r²SCAN+rVV10, and mostly in Mo and W dichalcogenides, a cell about twice as large moved formation energies and levels by 0.02 eV on average (under 1% of the mean energy or gap), though a shallow carrier's can move by 0.2. In that functional VASP repeated 49 formation energies to 0.02 eV on average (0.7% of their mean size), and 99 levels to under 0.01 eV (0.3% of the gap). In 59 cases from across this kind, a search with three times the starts found an HSE06 state that was over 0.1 eV lower (4% of a typical gap) at 10 of 195 charges, by up to 0.85 eV, though at none in a Mo or W dichalcogenide.", "definitions": "A defect counts as named while its guests stay near their sites and no other atom leaves its own by most of a bond. Other defects of the same atoms, such as swaps, weren't searched in full. Charge transition levels are thermodynamic, between the lowest shapes and spins found at each charge, and include the weakly screened energy of charging a sheet in vacuum. Of the band gaps, only the screened hybrid's and G₀W₀'s have that energy too, so a level just beyond another method's edge (a negative depth) can be inside a free sheet's gap. The screened hybrid's depths can be a few tenths of an eV too large, as its gap is mostly wider than G₀W₀'s and lacks spin–orbit coupling. A substrate or a dielectric would narrow the gap, and make donors and acceptors shallower. A carrier spreads over the cell if its mean weight on the outer half of the atoms is over 60% of that on all. A charge that is only such a carrier isn't counted, and a method that doesn't hold a charge has no value for its levels. A defect that is positive at mid-gap acts as a donor, and one that is negative as an acceptor, while a neutral one may still be a deep trap. There two charges are given where a level lies within 0.1 eV, and a neutral defect's spread carrier counts as given up. The screening length is 2π times the in-plane polarisability. One-electron levels are Kohn–Sham eigenvalues above that method's valence band, aligned by the far atoms with no charge correction. They're among the ten bands on either side of the last filled one, less those that spread over the cell. Without spin or spin–orbit coupling each holds two electrons. HSE06's solid reservoirs have r²SCAN+rVV10's cells, which are scaled to its own minimum unless they hold layers, chains or molecules. In a limit that is rich in one of the host's elements, the monolayer sets the other's, and no further compound is considered. A method in which the monolayer is unstable against its elements has no such limits. Heights count from the bent sheet, and nearest atoms are in Å from the defect's middle, with z along the normal. Moments are Hirshfeld's. A small v is a vacancy.", "notes": ["At the charge +2, r²SCAN+rVV10 didn't hold a further hole at the defect.", "At the charge -2, r²SCAN+rVV10 didn't hold a further electron at the defect."], "host_values": {"lattice_constants_Å": {"HSE06": [3.771], "r²SCAN+rVV10": [3.755], "rev-vdW-DF2": [3.75]}, "bonds_in_HSE06_Å": {"Hf–Se": [2.68]}, "band_gap_eV": {"HSE06": 1.36, "screened hybrid": 2.06, "r²SCAN+rVV10": 0.95, "rev-vdW-DF2": 0.57, "r²SCAN+rVV10 with spin–orbit coupling": 0.78, "G₀W₀ from r²SCAN, on HSE06's structure": 2.03}, "valence_band_from_the_vacuum_eV": {"HSE06": -6.14, "screened hybrid": -6.49, "r²SCAN+rVV10": -5.9, "rev-vdW-DF2": -5.69, "r²SCAN+rVV10 with spin–orbit coupling": -5.71}, "static_screening_length_in_r²SCAN+rVV10_Å": 133.8, "formation_energy_eV_per_formula_unit": {"HSE06": -4.65, "r²SCAN+rVV10": -4.4, "rev-vdW-DF2": -3.82}}, "formation_energy_when_neutral_eV": {"caution": "Some of these results are doubtful; see the notes after them.", "from O₂ gas, H₂ gas and solid Se (P3_121)": {"HSE06": -1.53, "r²SCAN+rVV10": -1.89, "rev-vdW-DF2": -2.1}, "on the two limits": "They are lower bounds, since a guest's own compounds with the host's elements may form first, which can raise them by several eV.", "Hf-rich, with O from O₂ gas and H from H₂ gas": {"HSE06": -3.85, "r²SCAN+rVV10": -4.09, "rev-vdW-DF2": -4.02}, "Se-rich, with O from O₂ gas and H from H₂ gas": {"HSE06": -1.53, "r²SCAN+rVV10": -1.89, "rev-vdW-DF2": -2.1}, "notes_on_the_results": {"caution": ["A carrier spreads over the cell, so this value depends on the cell's size. In r²SCAN+rVV10 it moves by +0.11 eV from Γ to the zone's boundary."]}}, "charge_with_the_Fermi_level_at_mid_gap": {"HSE06": "+1", "screened hybrid": "+1", "r²SCAN+rVV10": "+1", "rev-vdW-DF2": "+1"}, "charges_stable_within_the_gap": {"HSE06": [1, -1], "screened hybrid": [1, -1]}, "charge_transition_levels": [{"transition": "(+1/0)", "caution": "Some of these results are doubtful; see the notes after them.", "from_the_vacuum_eV": {"HSE06": -4.98, "screened hybrid": -4.98, "r²SCAN+rVV10": -5.12, "rev-vdW-DF2": -5.29, "r²SCAN+rVV10 with spin–orbit coupling": -5.11}, "above_the_valence_band_eV": {"HSE06": 1.15, "screened hybrid": 1.51, "r²SCAN+rVV10": 0.78, "rev-vdW-DF2": 0.4, "r²SCAN+rVV10 with spin–orbit coupling": 0.61}, "below_the_conduction_band_eV": {"HSE06": 0.21, "screened hybrid": 0.55, "r²SCAN+rVV10": 0.18, "rev-vdW-DF2": 0.17, "r²SCAN+rVV10 with spin–orbit coupling": 0.18}, "notes_on_the_results": {"caution": ["A carrier spreads over the cell, so this is a shallow, band-like level whose depth is mostly set by the cell's size, above all in the screened hybrid. In r²SCAN+rVV10 it moves by +0.05 eV from Γ to the zone's boundary. In HSE06 the charge 0 is never the lowest (negative U)."]}}, {"transition": "(0/-1)", "caution": "Some of these results are doubtful; see the notes after them.", "from_the_vacuum_eV": {"HSE06": -5.05, "screened hybrid": -5.22, "r²SCAN+rVV10": -5.05, "rev-vdW-DF2": -5.03, "r²SCAN+rVV10 with spin–orbit coupling": -5.05}, "above_the_valence_band_eV": {"HSE06": 1.09, "screened hybrid": 1.27, "r²SCAN+rVV10": 0.85, "rev-vdW-DF2": 0.66, "r²SCAN+rVV10 with spin–orbit coupling": 0.67}, "below_the_conduction_band_eV": {"HSE06": 0.28, "screened hybrid": 0.78, "r²SCAN+rVV10": 0.11, "rev-vdW-DF2": -0.09, "r²SCAN+rVV10 with spin–orbit coupling": 0.12}, "notes_on_the_results": {"caution": ["A carrier spreads over the cell at one of the two charges, so this value depends on the cell's size. In r²SCAN+rVV10 it moves by -0.01 eV from Γ to the zone's boundary. In HSE06 at the charge -1 the group has parted, so this level includes breaking its bond. In HSE06 the charge 0 is never the lowest (negative U)."]}}, {"transition": "(+1/-1)", "caution": "Some of these results are doubtful; see the notes after them.", "from_the_vacuum_eV": {"HSE06": -5.02, "screened hybrid": -5.1, "r²SCAN+rVV10": -5.09, "rev-vdW-DF2": -5.16, "r²SCAN+rVV10 with spin–orbit coupling": -5.08}, "above_the_valence_band_eV": {"HSE06": 1.12, "screened hybrid": 1.39, "r²SCAN+rVV10": 0.81, "rev-vdW-DF2": 0.53, "r²SCAN+rVV10 with spin–orbit coupling": 0.64}, "below_the_conduction_band_eV": {"HSE06": 0.24, "screened hybrid": 0.67, "r²SCAN+rVV10": 0.14, "rev-vdW-DF2": 0.04, "r²SCAN+rVV10 with spin–orbit coupling": 0.15}, "notes_on_the_results": {"caution": ["In HSE06 at the charge -1 the group has parted, so this level includes breaking its bond."]}}], "agreement_of_the_methods": "HSE06, r²SCAN+rVV10 and rev-vdW-DF2 agree on the sign of the formation energy from the elements, and span 0.57 eV, or 27% of the largest. HSE06, screened hybrid, r²SCAN+rVV10 and rev-vdW-DF2 agree on its charge at mid-gap. From the vacuum, the 4 functionals' (+1/0) levels span 0.31 eV, or 23% of HSE06's gap. From the vacuum, the 4 functionals' (0/-1) levels span 0.19 eV, or 14% of HSE06's gap. From the vacuum, the 4 functionals' (+1/-1) levels span 0.14 eV, or 10% of HSE06's gap.", "states": [{"charge": 1, "method": "HSE06", "net_spin_μB": 0, "structure": "One O lies 0.78 Å inwards from a site of Se, with 1 H at 0.97 Å and 3 Hf at 2.37 Å. One H lies 0.19 Å outwards from a site of Se, with 1 O at 0.97 Å. The sheet bends by 0.2 Å across the cell.", "Bader_charges_e": ["O -1.38", "H +0.61"], "one_electron_levels_in_the_gap_eV": {"HSE06": [], "r²SCAN+rVV10 with spin–orbit coupling": []}, "charge_correction_eV": 0.45, "nearest_atoms": ["O 0.00 0.00 0.62", "H 0.00 0.00 1.59", "Hf 0.00 -2.19 -0.28", "Hf 1.90 1.10 -0.28", "Hf -1.90 1.10 -0.28", "Se 1.92 -1.11 -1.78", "Se 0.00 2.22 -1.78", "Se -1.92 -1.11 -1.78", "Se -1.83 3.15 1.41", "Se 1.83 3.15 1.41", "Se 1.81 -3.16 1.41", "Se 3.64 0.01 1.41", "Se -1.81 -3.16 1.41", "Se -3.64 0.01 1.41"], "next_states_found": [{"higher_by_eV": {"HSE06": 0.27}, "net_spin_μB": 0, "structure": "One O lies 0.99 Å inwards and 0.06 Å sideways from a site of Se, with 3 Hf at 2.07 and 2.12 (×2) Å. One H lies 1.31 Å beyond the sheet's outer plane of atoms, in line with a site of Se along the normal, with 1 Se at 1.46 Å. Of the host's atoms, these have drawn together: Hf–Hf from 3.77 to 3.41 Å. The sheet bends by 0.2 Å across the cell."}]}, {"charge": 0, "method": "HSE06", "net_spin_μB": 1, "structure": "One O lies 0.78 Å inwards from a site of Se, with 1 H at 0.96 Å and 3 Hf at 2.37 Å. One H lies 0.19 Å outwards from a site of Se, with 1 O at 0.96 Å. The sheet bends by 0.2 Å across the cell.", "Bader_charges_e": ["O -1.38", "H +0.61"], "electrons_spread_over_the_cell": 1, "one_electron_levels_in_the_gap_eV": {"HSE06": [], "r²SCAN+rVV10 with spin–orbit coupling": []}, "nearest_atoms": ["O 0.00 0.00 0.62", "H 0.00 0.00 1.58", "Hf 1.90 1.10 -0.28", "Hf 0.00 -2.19 -0.29", "Hf -1.90 1.10 -0.28", "Se 1.93 -1.11 -1.79", "Se 0.00 2.22 -1.79", "Se -1.92 -1.11 -1.79", "Se -1.83 3.15 1.41", "Se 1.81 -3.16 1.40", "Se 3.64 0.01 1.41", "Se 1.83 3.15 1.41", "Se -3.64 0.01 1.41", "Se -1.81 -3.16 1.40"], "next_states_found": [{"higher_by_eV": {"HSE06": 0.25}, "net_spin_μB": 1, "structure": "One O lies 0.99 Å inwards and 0.05 Å sideways from a site of Se, with 3 Hf at 2.07 and 2.12 (×2) Å. One H lies 1.30 Å beyond the sheet's outer plane of atoms, in line with a site of Se along the normal, with 1 Se at 1.46 Å. Of the host's atoms, these have drawn together: Hf–Hf from 3.77 to 3.41 Å. The sheet bends by 0.2 Å across the cell."}, {"higher_by_eV": {"HSE06": 0.4}, "net_spin_μB": 1, "structure": "One O lies 1.03 Å inwards from a site of Se, with 3 Hf at 2.09 (×2) and 2.15 Å. One H lies 0.46 Å beyond the sheet's outer plane of atoms, with 1 Se at 1.51 Å and 1 Hf at 2.33 Å. Of the host's atoms, these have drawn apart: Hf–Se from 2.68 to 3.16 Å."}]}, {"charge": -1, "method": "HSE06", "net_spin_μB": 0, "structure": "One O lies 0.99 Å inwards and 0.18 Å sideways from a site of Se, with 3 Hf at 2.05 (×2) and 2.14 Å. One H lies 0.53 Å beyond the sheet's outer plane of atoms, with 1 Hf at 1.81 Å.", "Bader_charges_e": ["O -1.34", "H -0.43"], "one_electron_levels_in_the_gap_eV": {"HSE06": [], "r²SCAN+rVV10 with spin–orbit coupling": []}, "charge_correction_eV": 0.45, "nearest_atoms": ["O -0.81 -0.47 0.55", "H 0.81 0.47 2.11", "Hf 1.04 0.60 0.32", "Hf -2.42 0.60 -0.13", "Hf -0.69 -2.40 -0.12", "Se 1.20 3.00 1.64", "Se 3.20 -0.46 1.64", "Se -2.63 -1.52 -1.77", "Se 1.31 -1.43 -1.56", "Se -0.58 1.85 -1.57", "Se 1.14 -3.57 1.51", "Se -2.52 2.77 1.50", "Se -4.36 -0.39 1.46", "Se -2.52 -3.58 1.46"], "next_states_found": [{"higher_by_eV": {"HSE06": 0.19}, "net_spin_μB": 0, "structure": "One O lies 1.14 Å inwards from a site of Se, with 3 Hf at 2.07 (×2) and 2.19 Å. One H lies 0.70 Å beyond the sheet's outer plane of atoms, in line with a site of Hf along the normal, with 1 Hf at 1.80 Å. The sheet bends by 0.3 Å across the cell."}]}], "lowest_neutral_shapes_of_the_search": [{"method": "r²SCAN+rVV10, roughly, in the small cell", "above_the_lowest_eV": 0.0, "net_spin_μB": 1, "structure": "One O lies 0.76 Å inwards from a site of Se, with 1 H at 0.97 Å and 3 Hf at 2.35 (×2) and 2.38 Å. One H lies 0.21 Å outwards from a site of Se, with 1 O at 0.97 Å."}, {"method": "r²SCAN+rVV10, roughly, in the small cell", "above_the_lowest_eV": 0.24, "net_spin_μB": 1, "structure": "One O lies 0.95 Å inwards and 0.07 Å sideways from a site of Se, with 3 Hf at 2.09 and 2.12 (×2) Å. One H lies 1.33 Å beyond the sheet's outer plane of atoms, in line with a site of Se along the normal, with 1 Se at 1.47 Å. Of the host's atoms, these have drawn together: Hf–Hf from 3.75 to 3.40 Å."}, {"method": "r²SCAN+rVV10, roughly, in the small cell", "above_the_lowest_eV": 0.28, "net_spin_μB": 1, "structure": "One O lies 0.99 Å inwards from a site of Se, with 3 Hf at 2.09, 2.11 and 2.14 Å. One H lies 0.28 Å beyond the sheet's outer plane of atoms, with 1 Se at 1.63 Å and 1 Hf at 2.02 Å."}, {"method": "r²SCAN+rVV10, roughly, in the small cell", "above_the_lowest_eV": 0.31, "net_spin_μB": 1, "structure": "One O lies 0.94 Å inwards from a site of Se, with 3 Hf at 2.11 Å. One H lies 0.26 Å beyond the sheet's outer plane of atoms, with 1 Se at 1.67 Å and 1 Hf at 2.01 Å."}], "run_times": ["r²SCAN+rVV10 single point in our DFT code (36 atoms): 17 s on 4 vCPUs (AMD EPYC).", "r²SCAN+rVV10 rough relaxations of the search, up to eight in turn, in our DFT code, 16 runs (37 atoms): 152 to 2,326 s each on 4 vCPUs (AMD EPYC, Intel Xeon).", "relaxations with a learned potential, and not DFT (37 atoms): 8 s on one shared H100.", "relaxations with the learned potential PET-MAD, and not DFT (37 atoms): 58 s on 16 vCPUs (Intel Xeon).", "r²SCAN+rVV10 single point in our DFT code, 5 runs (108 to 109 atoms): 94 to 210 s each on 16 vCPUs (AMD EPYC, Intel Xeon).", "r²SCAN+rVV10 relaxation in our DFT code, 8 runs (109 atoms): 156 to 714 s each on 16 vCPUs (AMD EPYC, Intel Xeon).", "r²SCAN+rVV10 relaxation in our DFT code, in which at least one calculation stopped for want of memory, 2 runs (109 atoms): 335 to 821 s each on 16 vCPUs (AMD EPYC, Intel Xeon).", "r²SCAN+rVV10 relaxation in our DFT code, 2 runs (109 atoms): 17 to 23 s each on one H200.", "HSE06 single point in our DFT code (108 atoms): 19 s on one H100.", "HSE06 relaxation in our DFT code, 9 runs (109 atoms): 17 to 35 s each on one H200.", "HSE06 search for a lower electronic state in our DFT code, 3 runs (109 atoms): 78 to 107 s each on one H200.", "r²SCAN+rVV10 search for a lower electronic state in our DFT code, in which at least one calculation stopped for want of memory, 2 runs (109 atoms): 395 to 802 s each on 16 vCPUs (Intel Xeon).", "r²SCAN+rVV10 search for a lower electronic state in our DFT code, 2 runs (109 atoms): 19 to 22 s each on one H200.", "screened hybrid single point in our DFT code (108 atoms): 45 s on one H200.", "screened hybrid single point with a search for a lower electronic state in our DFT code, 3 runs (109 atoms): 76 to 323 s each on one H200.", "rev-vdW-DF2 single point in our DFT code (108 atoms): 130 s on 16 vCPUs (AMD EPYC).", "rev-vdW-DF2 relaxation with a search for a lower electronic state in our DFT code, 3 runs (109 atoms): 118 to 603 s each on 16 vCPUs (AMD EPYC, Intel Xeon).", "r²SCAN+rVV10 spin–orbit single point in our DFT code (108 atoms): 25 s on one H200.", "r²SCAN+rVV10 spin–orbit single point with a search for a lower electronic state in our DFT code, 3 runs (109 atoms): 28 to 82 s each on one H200.", "r²SCAN+rVV10 search for a lower electronic state in our DFT code (109 atoms): 988 s on 16 vCPUs (Intel Xeon)."]}